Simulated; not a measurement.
{"formula": "LiC5H3O2N4·2H2O", "space_group": "P1", "property": "surface energy and band edges", "of": {"face": "(1 1 -2)", "terminations": ["H (out of CH), with CN at 0.51 Å, CON (out of CHON) at 1.32 Å and H at 1.49 Å beneath it as cut", "H (out of CHON), with O at 0.44 Å, H3O at 0.94 Å, C (out of CH) at 1.21 Å and HO at 1.41 Å beneath it as cut"]}, "method": {"name": "r²SCAN+rVV10 on a slab", "program": "dft"}, "notes": ["The cut isn't flat, but goes round some atoms.", "The cut breaks 1.6 Li–N (2.02 Å) and 1.6 Li–O (1.88 Å) bonds per nm², besides 3.2 H···O (1.69 to 1.78 Å) hydrogen bonds, for the two new faces together.", "The slab's two sides differ, so its energy and stress are their means, and any pair of numbers is in the order of the terminations.", "The slab is bare and stoichiometric. A learned potential (PET-OMat) chose its cut.", "The remaining notes are on the crystal's structure and ground state.", "The gap in r²SCAN+rVV10 is typically 20 to 30% too narrow, by our tests."], "caution": "Some of these results are doubtful; see the notes after them.", "structure": {"cell": {"a": 4.434, "b": 5.44, "c": 8.351, "alpha": 105.48, "beta": 103.2, "gamma": 94.7}, "sites": [["Li", "1a", -0.0038, 0.0018, 0.0005], ["C", "1a", 0.1162, 0.6483, 0.5011], ["C", "1a", 0.2314, 0.6192, 0.7643], ["C", "1a", 0.7942, 0.9838, 0.5326], ["C", "1a", 0.93, 0.7681, 0.264], ["C", "1a", 0.9769, 0.822, 0.6062], ["O", "1a", 0.3772, 0.2153, 0.166], ["O", "1a", 0.6456, 0.1468, 0.6044], ["O", "1a", 0.7402, 0.2554, 0.9455], ["O", "1a", 0.8858, 0.7556, 0.1067], ["N", "1a", 0.0528, 0.8007, 0.7713], ["N", "1a", 0.1019, 0.6138, 0.3342], ["N", "1a", 0.2767, 0.5209, 0.6047], ["N", "1a", 0.7877, 0.9469, 0.3617], ["H", "1a", 0.3025, 0.3752, 0.2219], ["H", "1a", 0.3364, 0.5517, 0.8715], ["H", "1a", 0.4111, 0.3791, 0.5733], ["H", "1a", 0.4986, 0.2528, 0.0886], ["H", "1a", 0.6471, 0.0503, 0.2973], ["H", "1a", 0.6917, 0.2129, 0.8187], ["H", "1a", 0.8249, 0.4414, 0.993]], "relaxed_in": "r²SCAN+rVV10", "starting_structure": "a measured one from the Crystallography Open Database", "slab": {"atoms": 126, "thickness_A": 18.0, "surface_cell": {"a": 7.29, "b": 8.6, "gamma": 84.3}}}, "values": {"mean_surface_energy_J_per_m2": null, "ionisation_energy_eV": null, "electron_affinity_eV": null}, "ground_state": {"method": "r²SCAN+rVV10", "program": "dft", "energy_above_hull_meV_per_atom": 81, "magnetic_order": "none"}, "notes_on_the_results": {"notes": ["Those differ slightly, which adds to the error of any difference between the runs, and can by itself fail a check.", "As cut, the slab has an electric field inside, from a polar cut or from charge that passes between its sides, and it wasn't relaxed. Another termination of this face needn't have one. Such a field tilts a slab's levels, and makes its energy depend on its thickness. So its figures are unreliable, and none is given as a value.", "The remaining notes are on the crystal's structure and ground state.", "Its volume ends 5% smaller than in the measured structure from which it began. The calculation leaves out thermal and zero-point expansion."], "on_the_method": {"known_error": "None applies, since it gives no value."}}, "run_times": {"this_property": ["The learned potential PET-OMat, first guess at the structure, which DFT may not use (21 atoms): 12 s on 4 vCPUs (Intel Xeon).", "The learned potential PET-OMat, screening and relaxations of candidate slabs, 5 runs (at most 128 atoms): from 2.9 min (1 face) to 11 min (15 faces) on 16 vCPUs (Intel Xeon), summing to 28 min.", "r²SCAN+rVV10 single point, 18 runs: from 7 s (21 atoms, 81 k-points) to 5.5 min (126 atoms, 56 k-points, cell with vacuum) on 16 vCPUs, summing to 24 min.", "r²SCAN+rVV10 single point, 2 runs (84 atoms, cell with vacuum): 3.0 min (15 k-points) and 5.9 min (91 k-points) on 16 vCPUs.", "r²SCAN+rVV10 single point with band energies, 2 runs (21 atoms, bands at 1 k-point): 14 s (36 k-points) and 17 s (48 k-points) on 4 vCPUs (Intel Xeon).", "HSE06 single point with band energies (21 atoms, 36 k-points, bands at 4 k-points): 16 s on 16 vCPUs (Intel Xeon).", "Together these used 16 vCPU-hours.", "These runs were for 6 cuts of its faces together."]}}